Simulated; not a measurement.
{"material": "amorphous B₂O₃ on 4H-SiC", "family": "amorphous insulators on GaN and silicon carbide", "design": {"channel": "4H-SiC", "host": "B", "guest": null, "share": 0.1, "nitrogen": 0}, "what": "one periodic stack of amorphous B₂O₃ and 4H-SiC(0001), with two interfaces", "formula": "B50C120H24O87Si120", "method": "Quenched from the melt with the learned potential PET-MAD, and partly relaxed in r²SCAN with the channel's inner planes held. The barriers use this stack's line-up, HSE06 edges for the channel, and dielectric-dependent PBE0 edges for the vibrating glass. The channel is two mirrored halves, whose backs are capped with hydrogen and face each other across a gap.", "check_against_measurements": {"summary": "Barriers for holes were compared with 18 photoemission values from three groups, mostly of simple oxides on GaN. A change of insulator within one group's values was 0.63 eV off, against 1.03 eV for predicting no change, but among the metal oxides alone it was hardly better than predicting no change. Barriers for electrons failed the same check (1.6 eV off, no better than no change), and oxynitrides, the interface's own dipole and the other properties are unchecked.", "properties": {"barrier for holes": {"bar": "missed, with an error in a change of 0.63 eV, where 0.5 was allowed and predicting no change gives 1.03", "least_change_taken_as_resolved": "0.65 eV"}}, "failed": {"barrier for electrons": "an error in a change of 1.63 eV, against a bar of 0.50 and 1.60 for predicting no change"}}, "known_limit": "Against 12 measured cases on GaN and SiC, ten of this method's conduction edges were within about 0.8 eV, as often high as low. MgO's was about 3 eV too low, and that of an oxide of Al and Ti 1.5 eV too high. So a change in the barrier for electrons between insulators was no better than predicting none.", "caveats": ["By our own rule, a cell is partly crystallised if its cations' strongest Bragg peak is over half a perfect crystal's. Glassy ones have 0.15 to 0.4 of it, and some lie between.", "The hybrid's gaps of these glasses can miss those of real films by about 2 eV either way. Silica's is 9.9 eV against a measured 8.9 (Afanas'ev and Stesmans, 2000), and MgO's barriers on GaN are 2.3 eV for holes and 0.1 for electrons, against a measured 1.2 and 2.8 (Supardan and colleagues, 2019)."], "quench_ps": 13.8, "partly_crystallised": false, "strongest_bragg_peak_of_the_cations": 0.202, "barriers_ev": {"electrons": 4.05, "holes": 3.196}, "r2scan_gap_at_one_k_point_ev": 1.614, "largest_force_left_ev_angstrom": 1.234, "structure_from_learned_potential": {"lattice_angstrom": [[9.228, 5.328, 0.0], [-9.228, 5.328, 0.0], [0.0, 0.0, 47.035]], "sites_fractional": [["Si", 0.9982, 0.4976, 0.5817], ["Si", 0.1658, 0.8343, 0.5816], ["Si", 0.9967, 0.0029, 0.5819], ["Si", 0.1608, 0.3378, 0.5836], ["Si", 0.3324, 0.6686, 0.5824], ["Si", 0.3265, 0.1564, 0.5844], ["Si", 0.4957, 0.4984, 0.5837], ["Si", 0.6637, 0.8342, 0.5824], ["Si", 0.5033, 0.0047, 0.5813], ["Si", 0.6639, 0.3283, 0.5821], ["Si", 0.8279, 0.665, 0.5841], ["Si", 0.8351, 0.1645, 0.5798], ["C", 0.1642, 0.6664, 0.5693], ["C", 0.3333, 0.999, 0.5684], ["C", 0.1666, 0.17, 0.5708], ["C", 0.3306, 0.4999, 0.5699], ["C", 0.4987, 0.8351, 0.5692], ["C", 0.4947, 0.3291, 0.5711], ["C", 0.6626, 0.6657, 0.5701], ["C", 0.83, 0.9963, 0.5676], ["C", 0.6692, 0.1673, 0.5678], ["C", 0.8304, 0.4996, 0.5703], ["C", 0.9965, 0.8333, 0.5702], ["C", 0.9982, 0.3332, 0.5676], ["Si", 0.1664, 0.6667, 0.5291], ["Si", 0.3335, 0.0002, 0.5288], ["Si", 0.1672, 0.1678, 0.5298], ["Si", 0.3327, 0.4997, 0.5295], ["Si", 0.4998, 0.8336, 0.529], ["Si", 0.4983, 0.3322, 0.5299], ["Si", 0.666, 0.6665, 0.5295], ["Si", 0.8325, 0.9988, 0.5283], ["Si", 0.6672, 0.1669, 0.5283], ["Si", 0.8327, 0.5, 0.5295], ["Si", 0.9988, 0.8331, 0.5295], ["Si", 1.0, 0.3334, 0.5284], ["C", 0.1667, 0.5, 0.5158], ["C", 0.3333, 0.8333, 0.5158], ["C", 0.1667, 1.0, 0.5158], ["C", 0.3333, 0.3333, 0.5158], ["C", 0.5, 0.6667, 0.5158], ["C", 0.5, 0.1667, 0.5158], ["C", 0.6667, 0.5, 0.5158], ["C", 0.8333, 0.8333, 0.5158], ["C", 0.6667, 1.0, 0.5158], ["C", 0.8333, 0.3333, 0.5158], ["C", 0.0, 0.6667, 0.5158], ["C", 0.0, 0.1667, 0.5158], ["Si", 0.1667, 0.5, 0.4756], ["Si", 0.3333, 0.8333, 0.4756], ["Si", 0.1667, 1.0, 0.4756], ["Si", 0.3333, 0.3333, 0.4756], ["Si", 0.5, 0.6667, 0.4756], ["Si", 0.5, 0.1667, 0.4756], ["Si", 0.6667, 0.5, 0.4756], ["Si", 0.8333, 0.8333, 0.4756], ["Si", 0.6667, 1.0, 0.4756], ["Si", 0.8333, 0.3333, 0.4756], ["Si", 0.0, 0.6667, 0.4756], ["Si", 0.0, 0.1667, 0.4756], ["C", 0.1667, 0.6667, 0.4622], ["C", 0.3333, 0.0, 0.4622], ["C", 0.1667, 0.1667, 0.4622], ["C", 0.3333, 0.5, 0.4622], ["C", 0.5, 0.8333, 0.4622], ["C", 0.5, 0.3333, 0.4622], ["C", 0.6667, 0.6667, 0.4622], ["C", 0.8333, 0.0, 0.4622], ["C", 0.6667, 0.1667, 0.4622], ["C", 0.8333, 0.5, 0.4622], ["C", 0.0, 0.8333, 0.4622], ["C", 0.0, 0.3333, 0.4622], ["Si", 0.1667, 0.6667, 0.422], ["Si", 0.3333, 0.0, 0.422], ["Si", 0.1667, 0.1667, 0.422], ["Si", 0.3333, 0.5, 0.422], ["Si", 0.5, 0.8333, 0.422], ["Si", 0.5, 0.3333, 0.422], ["Si", 0.6667, 0.6667, 0.422], ["Si", 0.8333, 0.0, 0.422], ["Si", 0.6667, 0.1667, 0.422], ["Si", 0.8333, 0.5, 0.422], ["Si", 0.0, 0.8333, 0.422], ["Si", 0.0, 0.3333, 0.422], ["C", 1.0, 0.5, 0.4088], ["C", 0.1667, 0.8333, 0.4088], ["C", 0.0, 0.0, 0.4088], ["C", 0.1667, 0.3333, 0.4088], ["C", 0.3333, 0.6667, 0.4088], ["C", 0.3333, 0.1667, 0.4088], ["C", 0.5, 0.5, 0.4088], ["C", 0.6667, 0.8333, 0.4088], ["C", 0.5, 1.0, 0.4088], ["C", 0.6667, 0.3333, 0.4088], ["C", 0.8333, 0.6667, 0.4088], ["C", 0.8333, 0.1667, 0.4088], ["Si", 1.0, 0.5, 0.3685], ["Si", 0.1667, 0.8333, 0.3685], ["Si", 0.0, 0.0, 0.3685], ["Si", 0.1667, 0.3333, 0.3685], ["Si", 0.3333, 0.6667, 0.3685], ["Si", 0.3333, 0.1667, 0.3685], ["Si", 0.5, 0.5, 0.3685], ["Si", 0.6667, 0.8333, 0.3685], ["Si", 0.5, 1.0, 0.3685], ["Si", 0.6667, 0.3333, 0.3685], ["Si", 0.8333, 0.6667, 0.3685], ["Si", 0.8333, 0.1667, 0.3685], ["C", 0.1667, 0.6667, 0.3551], ["C", 0.3333, 0.0, 0.3551], ["C", 0.1667, 0.1667, 0.3551], ["C", 0.3333, 0.5, 0.3551], ["C", 0.5, 0.8333, 0.3551], ["C", 0.5, 0.3333, 0.3551], ["C", 0.6667, 0.6667, 0.3551], ["C", 0.8333, 0.0, 0.3551], ["C", 0.6667, 0.1667, 0.3551], ["C", 0.8333, 0.5, 0.3551], ["C", 0.0, 0.8333, 0.3551], ["C", 0.0, 0.3333, 0.3551], ["H", 0.1667, 0.6667, 0.3324], ["H", 0.3333, 0.0, 0.3324], ["H", 0.1667, 0.1667, 0.3324], ["H", 0.3333, 0.5, 0.3324], ["H", 0.5, 0.8333, 0.3324], ["H", 0.5, 0.3333, 0.3324], ["H", 0.6667, 0.6667, 0.3324], ["H", 0.8333, 0.0, 0.3324], ["H", 0.6667, 0.1667, 0.3324], ["H", 0.8333, 0.5, 0.3324], ["H", 0.0, 0.8333, 0.3324], ["H", 0.0, 0.3333, 0.3324], ["Si", 0.9911, 0.5004, 0.9991], ["Si", 0.1687, 0.8385, 0.9993], ["Si", 0.9988, 0.9983, 0.0004], ["Si", 0.1611, 0.3326, 0.9997], ["Si", 0.3312, 0.6625, 0.9987], ["Si", 0.333, 0.1661, 0.9999], ["Si", 0.5066, 0.5056, 0.9998], ["Si", 0.6704, 0.8262, 0.9987], ["Si", 0.5015, 0.9993, 0.0068], ["Si", 0.6706, 0.3399, 0.9997], ["Si", 0.8292, 0.6676, 0.0025], ["Si", 0.84, 0.1687, 0.0003], ["C", 0.1651, 0.6675, 0.0112], ["C", 0.3353, 0.001, 0.0142], ["C", 0.1661, 0.1668, 0.0128], ["C", 0.3323, 0.4978, 0.0124], ["C", 0.5013, 0.8311, 0.0117], ["C", 0.4997, 0.3326, 0.0123], ["C", 0.6655, 0.6673, 0.0163], ["C", 0.8323, 0.9985, 0.013], ["C", 0.6693, 0.1682, 0.0121], ["C", 0.8317, 0.5015, 0.015], ["C", 0.0024, 0.8347, 0.0136], ["C", 0.9991, 0.3376, 0.014], ["Si", 0.1657, 0.6662, 0.0526], ["Si", 0.3332, 0.0001, 0.0545], ["Si", 0.1666, 0.1671, 0.0533], ["Si", 0.3329, 0.4993, 0.0529], ["Si", 0.5002, 0.8318, 0.0536], ["Si", 0.5002, 0.334, 0.053], ["Si", 0.6664, 0.6668, 0.0546], ["Si", 0.8334, 0.9992, 0.0533], ["Si", 0.6678, 0.1678, 0.0539], ["Si", 0.833, 0.5003, 0.0541], ["Si", 0.0004, 0.8336, 0.0536], ["Si", 0.0002, 0.3346, 0.0536], ["C", 0.1667, 0.5, 0.0668], ["C", 0.3333, 0.8333, 0.0668], ["C", 0.1667, 1.0, 0.0668], ["C", 0.3333, 0.3333, 0.0668], ["C", 0.5, 0.6667, 0.0668], ["C", 0.5, 0.1667, 0.0668], ["C", 0.6667, 0.5, 0.0668], ["C", 0.8333, 0.8333, 0.0668], ["C", 0.6667, 1.0, 0.0668], ["C", 0.8333, 0.3333, 0.0668], ["C", 0.0, 0.6667, 0.0668], ["C", 0.0, 0.1667, 0.0668], ["Si", 0.1667, 0.5, 0.1071], ["Si", 0.3333, 0.8333, 0.1071], ["Si", 0.1667, 1.0, 0.1071], ["Si", 0.3333, 0.3333, 0.1071], ["Si", 0.5, 0.6667, 0.1071], ["Si", 0.5, 0.1667, 0.1071], ["Si", 0.6667, 0.5, 0.1071], ["Si", 0.8333, 0.8333, 0.1071], ["Si", 0.6667, 1.0, 0.1071], ["Si", 0.8333, 0.3333, 0.1071], ["Si", 0.0, 0.6667, 0.1071], ["Si", 0.0, 0.1667, 0.1071], ["C", 0.1667, 0.6667, 0.1205], ["C", 0.3333, 0.0, 0.1205], ["C", 0.1667, 0.1667, 0.1205], ["C", 0.3333, 0.5, 0.1205], ["C", 0.5, 0.8333, 0.1205], ["C", 0.5, 0.3333, 0.1205], ["C", 0.6667, 0.6667, 0.1205], ["C", 0.8333, 0.0, 0.1205], ["C", 0.6667, 0.1667, 0.1205], ["C", 0.8333, 0.5, 0.1205], ["C", 0.0, 0.8333, 0.1205], ["C", 0.0, 0.3333, 0.1205], ["Si", 0.1667, 0.6667, 0.1606], ["Si", 0.3333, 0.0, 0.1606], ["Si", 0.1667, 0.1667, 0.1606], ["Si", 0.3333, 0.5, 0.1606], ["Si", 0.5, 0.8333, 0.1606], ["Si", 0.5, 0.3333, 0.1606], ["Si", 0.6667, 0.6667, 0.1606], ["Si", 0.8333, 0.0, 0.1606], ["Si", 0.6667, 0.1667, 0.1606], ["Si", 0.8333, 0.5, 0.1606], ["Si", 0.0, 0.8333, 0.1606], ["Si", 0.0, 0.3333, 0.1606], ["C", 1.0, 0.5, 0.1739], ["C", 0.1667, 0.8333, 0.1739], ["C", 0.0, 0.0, 0.1739], ["C", 0.1667, 0.3333, 0.1739], ["C", 0.3333, 0.6667, 0.1739], ["C", 0.3333, 0.1667, 0.1739], ["C", 0.5, 0.5, 0.1739], ["C", 0.6667, 0.8333, 0.1739], ["C", 0.5, 1.0, 0.1739], ["C", 0.6667, 0.3333, 0.1739], ["C", 0.8333, 0.6667, 0.1739], ["C", 0.8333, 0.1667, 0.1739], ["Si", 1.0, 0.5, 0.2141], ["Si", 0.1667, 0.8333, 0.2141], ["Si", 0.0, 0.0, 0.2141], ["Si", 0.1667, 0.3333, 0.2141], ["Si", 0.3333, 0.6667, 0.2141], ["Si", 0.3333, 0.1667, 0.2141], ["Si", 0.5, 0.5, 0.2141], ["Si", 0.6667, 0.8333, 0.2141], ["Si", 0.5, 1.0, 0.2141], ["Si", 0.6667, 0.3333, 0.2141], ["Si", 0.8333, 0.6667, 0.2141], ["Si", 0.8333, 0.1667, 0.2141], ["C", 0.1667, 0.6667, 0.2275], ["C", 0.3333, 0.0, 0.2275], ["C", 0.1667, 0.1667, 0.2275], ["C", 0.3333, 0.5, 0.2275], ["C", 0.5, 0.8333, 0.2275], ["C", 0.5, 0.3333, 0.2275], ["C", 0.6667, 0.6667, 0.2275], ["C", 0.8333, 0.0, 0.2275], ["C", 0.6667, 0.1667, 0.2275], ["C", 0.8333, 0.5, 0.2275], ["C", 0.0, 0.8333, 0.2275], ["C", 0.0, 0.3333, 0.2275], ["H", 0.1667, 0.6667, 0.2503], ["H", 0.3333, 0.0, 0.2503], ["H", 0.1667, 0.1667, 0.2503], ["H", 0.3333, 0.5, 0.2503], ["H", 0.5, 0.8333, 0.2503], ["H", 0.5, 0.3333, 0.2503], ["H", 0.6667, 0.6667, 0.2503], ["H", 0.8333, 0.0, 0.2503], ["H", 0.6667, 0.1667, 0.2503], ["H", 0.8333, 0.5, 0.2503], ["H", 0.0, 0.8333, 0.2503], ["H", 0.0, 0.3333, 0.2503], ["B", 0.5913, 0.8557, 0.7493], ["O", 0.1289, 0.3176, 0.9654], ["O", 0.4542, 0.7497, 0.756], ["B", 0.716, 0.5465, 0.9148], ["O", 0.821, 0.9996, 0.6526], ["O", 0.2949, 0.9605, 0.6582], ["O", 0.9908, 0.3418, 0.8793], ["B", 0.0239, 0.1173, 0.745], ["O", 0.045, 0.8041, 0.7653], ["B", 0.3455, 0.6656, 0.6453], ["O", 0.3293, 0.6263, 0.9151], ["B", 0.6607, 0.8099, 0.8224], ["B", 0.9959, 0.2508, 0.9515], ["O", 0.0102, 0.6941, 0.8362], ["O", 0.7984, 0.3991, 0.6744], ["O", 0.62, 0.9988, 0.7499], ["B", 0.5189, 0.4602, 0.8802], ["O", 0.3024, 0.0107, 0.8569], ["O", 0.4528, 0.5257, 0.7469], ["B", 0.4246, 0.2389, 0.6986], ["O", 0.8688, 0.8262, 0.7094], ["B", 0.0986, 0.9419, 0.7563], ["B", 0.9425, 0.8642, 0.6845], ["O", 0.291, 0.2051, 0.6891], ["O", 0.8486, 0.1505, 0.6145], ["O", 0.095, 0.1608, 0.7197], ["B", 0.3522, 0.1377, 0.7473], ["O", 0.8137, 0.654, 0.6184], ["B", 0.5968, 0.1651, 0.6299], ["B", 0.2162, 0.5981, 0.7885], ["O", 0.1445, 0.6707, 0.7824], ["O", 0.6236, 0.6699, 0.8278], ["O", 0.2704, 0.1802, 0.8306], ["O", 0.8135, 0.5067, 0.9258], ["O", 0.5877, 0.4251, 0.7657], ["O", 0.8659, 0.7787, 0.8152], ["B", 0.8238, 0.4599, 0.9516], ["B", 0.4799, 0.3277, 0.7834], ["B", 0.8938, 0.0635, 0.628], ["B", 0.676, 0.0843, 0.7266], ["B", 0.7489, 0.7531, 0.726], ["O", 0.8112, 0.6689, 0.9689], ["O", 0.0213, 0.4931, 0.6981], ["O", 0.462, 0.5394, 0.8914], ["O", 0.1915, 0.878, 0.9652], ["B", 0.2283, 0.0414, 0.8368], ["O", 0.5683, 0.8738, 0.6605], ["B", 0.4002, 0.3041, 0.8341], ["B", 0.5806, 0.5234, 0.7485], ["O", 0.1114, 0.6796, 0.7318], ["B", 0.0204, 0.4552, 0.8623], ["O", 0.5421, 0.5323, 0.9666], ["O", 0.3248, 0.139, 0.9656], ["O", 0.9562, 0.1893, 0.7548], ["O", 0.7006, 0.6124, 0.7329], ["O", 0.9057, 0.7743, 0.6614], ["B", 0.7883, 0.6859, 0.6455], ["B", 0.5166, 0.575, 0.6431], ["B", 0.0439, 0.396, 0.6308], ["O", 0.3748, 0.8854, 0.8881], ["O", 0.6765, 0.0247, 0.7008], ["O", 0.7371, 0.2316, 0.727], ["O", 0.4101, 0.5918, 0.656], ["B", 0.1503, 0.1156, 0.6981], ["O", 0.3393, 0.6784, 0.6164], ["B", 0.3251, 0.8605, 0.6699], ["O", 0.4451, 0.3595, 0.86], ["B", 0.6788, 0.6618, 0.9558], ["O", 0.1746, 0.8506, 0.6161], ["O", 0.3075, 0.1121, 0.6189], ["O", 0.6742, 0.796, 0.9652], ["B", 0.3905, 0.6019, 0.7566], ["O", 0.4469, 0.2087, 0.7259], ["B", 0.9341, 0.4143, 0.6763], ["O", 0.9975, 0.3606, 0.6579], ["O", 0.7363, 0.9341, 0.8391], ["B", 0.3697, 0.919, 0.9154], ["B", 0.6824, 0.9044, 0.6439], ["B", 0.3343, 0.5139, 0.902], ["O", 0.5486, 0.3192, 0.6827], ["O", 0.9582, 0.497, 0.9647], ["O", 0.6978, 0.356, 0.9656], ["O", 0.6937, 0.8323, 0.7373], ["O", 0.5246, 0.0329, 0.616], ["O", 0.1558, 0.5764, 0.8623], ["B", 0.8792, 0.195, 0.7776], ["B", 0.9996, 0.8055, 0.824], ["O", 0.0208, 0.0094, 0.7613], ["B", 0.9958, 0.9617, 0.9392], ["O", 0.865, 0.1809, 0.9661], ["O", 0.2763, 0.7211, 0.6612], ["O", 0.3315, 0.6489, 0.9648], ["O", 0.244, 0.5868, 0.8162], ["B", 0.7448, 0.6558, 0.8249], ["O", 0.7541, 0.5386, 0.8332], ["O", 0.4916, 0.4989, 0.6182], ["O", 0.1108, 0.9412, 0.8222], ["O", 0.9955, 0.9997, 0.9656], ["O", 0.6531, 0.2974, 0.6164], ["O", 0.8645, 0.1279, 0.8033], ["O", 0.9054, 0.446, 0.8473], ["O", 0.0033, 0.4825, 0.6162], ["O", 0.3284, 0.015, 0.9246], ["O", 0.9837, 0.2475, 0.9232], ["B", 0.6558, 0.2973, 0.6726], ["O", 0.6651, 0.8743, 0.7961], ["O", 0.6899, 0.6469, 0.9265], ["O", 0.8945, 0.4716, 0.7421], ["O", 0.3151, 0.8058, 0.8409], ["O", 0.0695, 0.9933, 0.6825], ["O", 0.3798, 0.191, 0.7744], ["O", 0.2128, 0.3812, 0.9001], ["O", 0.613, 0.1665, 0.6584], ["B", 0.005, 0.546, 0.7232], ["B", 0.8146, 0.3279, 0.7479], ["B", 0.2791, 0.0096, 0.9513], ["B", 0.8892, 0.5575, 0.8386], ["B", 0.5588, 0.942, 0.6848], ["B", 0.0677, 0.3273, 0.9009], ["O", 0.4816, 0.3712, 0.8105], ["O", 0.6606, 0.84, 0.6173], ["B", 0.7641, 0.9976, 0.8121], ["B", 0.235, 0.659, 0.8397], ["O", 0.1351, 0.3522, 0.6182], ["O", 0.4087, 0.8553, 0.9367], ["B", 0.1025, 0.717, 0.7594], ["O", 0.6463, 0.4764, 0.8902], ["O", 0.9838, 0.021, 0.6164], ["O", 0.6505, 0.6364, 0.6561], ["O", 0.256, 0.5291, 0.7687], ["O", 0.0132, 0.9417, 0.9144], ["B", 0.3612, 0.7095, 0.9382], ["O", 0.821, 0.2827, 0.7751], ["B", 0.3265, 0.8995, 0.8621], ["O", 0.2288, 0.0093, 0.7419], ["O", 0.4241, 0.915, 0.6921], ["B", 0.257, 0.9751, 0.6313]]}, "structure_after_r2scan": {"lattice_angstrom": [[9.228, 5.328, 0.0], [-9.228, 5.328, 0.0], [0.0, 0.0, 47.035]], "sites_fractional": [["Si", 0.0009, 0.4987, 0.5818], ["Si", 0.1682, 0.8361, 0.582], ["Si", 0.999, 0.0043, 0.5817], ["Si", 0.1644, 0.3388, 0.5828], ["Si", 0.3349, 0.6699, 0.5824], ["Si", 0.3291, 0.1585, 0.5842], ["Si", 0.4988, 0.5003, 0.5838], ["Si", 0.666, 0.8363, 0.5827], ["Si", 0.5054, 0.0057, 0.5814], ["Si", 0.6658, 0.3294, 0.5822], ["Si", 0.8316, 0.6677, 0.5846], ["Si", 0.8377, 0.1667, 0.5797], ["C", 0.1664, 0.668, 0.5695], ["C", 0.3357, 0.0003, 0.5684], ["C", 0.1686, 0.1707, 0.5704], ["C", 0.3339, 0.5017, 0.5697], ["C", 0.5008, 0.8363, 0.5693], ["C", 0.4971, 0.331, 0.5711], ["C", 0.6658, 0.6678, 0.5704], ["C", 0.8318, 0.9978, 0.5677], ["C", 0.6711, 0.1685, 0.5677], ["C", 0.8326, 0.5011, 0.5707], ["C", 0.9989, 0.8348, 0.5703], ["C", 0.0004, 0.3346, 0.5674], ["Si", 0.1667, 0.6669, 0.5293], ["Si", 0.3339, 0.0001, 0.5289], ["Si", 0.1676, 0.1679, 0.5296], ["Si", 0.3333, 0.5, 0.5295], ["Si", 0.5001, 0.8339, 0.5291], ["Si", 0.4987, 0.3324, 0.5299], ["Si", 0.6666, 0.667, 0.5298], ["Si", 0.8326, 0.9989, 0.5284], ["Si", 0.6675, 0.1669, 0.5284], ["Si", 0.833, 0.5002, 0.5297], ["Si", 0.9992, 0.8333, 0.5296], ["Si", 0.0002, 0.3335, 0.5283], ["C", 0.1667, 0.5, 0.5158], ["C", 0.3333, 0.8333, 0.5158], ["C", 0.1667, 1.0, 0.5158], ["C", 0.3333, 0.3333, 0.5158], ["C", 0.5, 0.6667, 0.5158], ["C", 0.5, 0.1667, 0.5158], ["C", 0.6667, 0.5, 0.5158], ["C", 0.8333, 0.8333, 0.5158], ["C", 0.6667, 1.0, 0.5158], ["C", 0.8333, 0.3333, 0.5158], ["C", 0.0, 0.6667, 0.5158], ["C", 0.0, 0.1667, 0.5158], ["Si", 0.1667, 0.5, 0.4756], ["Si", 0.3333, 0.8333, 0.4756], ["Si", 0.1667, 1.0, 0.4756], ["Si", 0.3333, 0.3333, 0.4756], ["Si", 0.5, 0.6667, 0.4756], ["Si", 0.5, 0.1667, 0.4756], ["Si", 0.6667, 0.5, 0.4756], ["Si", 0.8333, 0.8333, 0.4756], ["Si", 0.6667, 1.0, 0.4756], ["Si", 0.8333, 0.3333, 0.4756], ["Si", 0.0, 0.6667, 0.4756], ["Si", 0.0, 0.1667, 0.4756], ["C", 0.1667, 0.6667, 0.4622], ["C", 0.3333, 0.0, 0.4622], ["C", 0.1667, 0.1667, 0.4622], ["C", 0.3333, 0.5, 0.4622], ["C", 0.5, 0.8333, 0.4622], ["C", 0.5, 0.3333, 0.4622], ["C", 0.6667, 0.6667, 0.4622], ["C", 0.8333, 0.0, 0.4622], ["C", 0.6667, 0.1667, 0.4622], ["C", 0.8333, 0.5, 0.4622], ["C", 0.0, 0.8333, 0.4622], ["C", 0.0, 0.3333, 0.4622], ["Si", 0.1667, 0.6667, 0.422], ["Si", 0.3333, 0.0, 0.422], ["Si", 0.1667, 0.1667, 0.422], ["Si", 0.3333, 0.5, 0.422], ["Si", 0.5, 0.8333, 0.422], ["Si", 0.5, 0.3333, 0.422], ["Si", 0.6667, 0.6667, 0.422], ["Si", 0.8333, 0.0, 0.422], ["Si", 0.6667, 0.1667, 0.422], ["Si", 0.8333, 0.5, 0.422], ["Si", 0.0, 0.8333, 0.422], ["Si", 0.0, 0.3333, 0.422], ["C", 1.0, 0.5, 0.4088], ["C", 0.1667, 0.8333, 0.4088], ["C", 0.0, 0.0, 0.4088], ["C", 0.1667, 0.3333, 0.4088], ["C", 0.3333, 0.6667, 0.4088], ["C", 0.3333, 0.1667, 0.4088], ["C", 0.5, 0.5, 0.4088], ["C", 0.6667, 0.8333, 0.4088], ["C", 0.5, 1.0, 0.4088], ["C", 0.6667, 0.3333, 0.4088], ["C", 0.8333, 0.6667, 0.4088], ["C", 0.8333, 0.1667, 0.4088], ["Si", 1.0, 0.5, 0.3685], ["Si", 0.1667, 0.8333, 0.3685], ["Si", 0.0, 0.0, 0.3685], ["Si", 0.1667, 0.3333, 0.3685], ["Si", 0.3333, 0.6667, 0.3685], ["Si", 0.3333, 0.1667, 0.3685], ["Si", 0.5, 0.5, 0.3685], ["Si", 0.6667, 0.8333, 0.3685], ["Si", 0.5, 1.0, 0.3685], ["Si", 0.6667, 0.3333, 0.3685], ["Si", 0.8333, 0.6667, 0.3685], ["Si", 0.8333, 0.1667, 0.3685], ["C", 0.1667, 0.6667, 0.3551], ["C", 0.3333, 0.0, 0.3551], ["C", 0.1667, 0.1667, 0.3551], ["C", 0.3333, 0.5, 0.3551], ["C", 0.5, 0.8333, 0.3551], ["C", 0.5, 0.3333, 0.3551], ["C", 0.6667, 0.6667, 0.3551], ["C", 0.8333, 0.0, 0.3551], ["C", 0.6667, 0.1667, 0.3551], ["C", 0.8333, 0.5, 0.3551], ["C", 0.0, 0.8333, 0.3551], ["C", 0.0, 0.3333, 0.3551], ["H", 0.1667, 0.6667, 0.3324], ["H", 0.3333, 0.0, 0.3324], ["H", 0.1667, 0.1667, 0.3324], ["H", 0.3333, 0.5, 0.3324], ["H", 0.5, 0.8333, 0.3324], ["H", 0.5, 0.3333, 0.3324], ["H", 0.6667, 0.6667, 0.3324], ["H", 0.8333, 0.0, 0.3324], ["H", 0.6667, 0.1667, 0.3324], ["H", 0.8333, 0.5, 0.3324], ["H", 0.0, 0.8333, 0.3324], ["H", 0.0, 0.3333, 0.3324], ["Si", 0.9907, 0.4983, 0.9991], ["Si", 0.1687, 0.836, 0.9994], ["Si", 0.9983, 0.9961, 0.0001], ["Si", 0.1602, 0.33, 1.0], ["Si", 0.3307, 0.6604, 0.9987], ["Si", 0.3325, 0.1641, 0.0], ["Si", 0.5048, 0.5024, 0.9999], ["Si", 0.6685, 0.8238, 0.9985], ["Si", 0.5005, 0.9971, 0.0061], ["Si", 0.6697, 0.3374, 0.9997], ["Si", 0.8284, 0.6656, 0.0021], ["Si", 0.8391, 0.1665, 0.9999], ["C", 0.1647, 0.6653, 0.0111], ["C", 0.3348, 0.9991, 0.0144], ["C", 0.1655, 0.1643, 0.0128], ["C", 0.3314, 0.4957, 0.0124], ["C", 0.5003, 0.8293, 0.0118], ["C", 0.499, 0.3305, 0.0124], ["C", 0.6648, 0.6653, 0.0161], ["C", 0.8317, 0.9965, 0.0126], ["C", 0.6686, 0.1661, 0.0119], ["C", 0.8314, 0.5002, 0.0149], ["C", 0.0017, 0.8326, 0.0133], ["C", 0.998, 0.3355, 0.014], ["Si", 0.1654, 0.6656, 0.0526], ["Si", 0.3332, 0.9998, 0.0544], ["Si", 0.1665, 0.1666, 0.0532], ["Si", 0.3326, 0.4988, 0.0529], ["Si", 0.5002, 0.8318, 0.0535], ["Si", 0.5, 0.3335, 0.053], ["Si", 0.6664, 0.6666, 0.0544], ["Si", 0.8331, 0.9988, 0.053], ["Si", 0.6675, 0.1672, 0.0537], ["Si", 0.8328, 0.5002, 0.0539], ["Si", 0.0002, 0.833, 0.0534], ["Si", 0.9999, 0.3342, 0.0535], ["C", 0.1667, 0.5, 0.0668], ["C", 0.3333, 0.8333, 0.0668], ["C", 0.1667, 1.0, 0.0668], ["C", 0.3333, 0.3333, 0.0668], ["C", 0.5, 0.6667, 0.0668], ["C", 0.5, 0.1667, 0.0668], ["C", 0.6667, 0.5, 0.0668], ["C", 0.8333, 0.8333, 0.0668], ["C", 0.6667, 1.0, 0.0668], ["C", 0.8333, 0.3333, 0.0668], ["C", 0.0, 0.6667, 0.0668], ["C", 0.0, 0.1667, 0.0668], ["Si", 0.1667, 0.5, 0.1071], ["Si", 0.3333, 0.8333, 0.1071], ["Si", 0.1667, 1.0, 0.1071], ["Si", 0.3333, 0.3333, 0.1071], ["Si", 0.5, 0.6667, 0.1071], ["Si", 0.5, 0.1667, 0.1071], ["Si", 0.6667, 0.5, 0.1071], ["Si", 0.8333, 0.8333, 0.1071], ["Si", 0.6667, 1.0, 0.1071], ["Si", 0.8333, 0.3333, 0.1071], ["Si", 0.0, 0.6667, 0.1071], ["Si", 0.0, 0.1667, 0.1071], ["C", 0.1667, 0.6667, 0.1205], ["C", 0.3333, 0.0, 0.1205], ["C", 0.1667, 0.1667, 0.1205], ["C", 0.3333, 0.5, 0.1205], ["C", 0.5, 0.8333, 0.1205], ["C", 0.5, 0.3333, 0.1205], ["C", 0.6667, 0.6667, 0.1205], ["C", 0.8333, 0.0, 0.1205], ["C", 0.6667, 0.1667, 0.1205], ["C", 0.8333, 0.5, 0.1205], ["C", 0.0, 0.8333, 0.1205], ["C", 0.0, 0.3333, 0.1205], ["Si", 0.1667, 0.6667, 0.1606], ["Si", 0.3333, 0.0, 0.1606], ["Si", 0.1667, 0.1667, 0.1606], ["Si", 0.3333, 0.5, 0.1606], ["Si", 0.5, 0.8333, 0.1606], ["Si", 0.5, 0.3333, 0.1606], ["Si", 0.6667, 0.6667, 0.1606], ["Si", 0.8333, 0.0, 0.1606], ["Si", 0.6667, 0.1667, 0.1606], ["Si", 0.8333, 0.5, 0.1606], ["Si", 0.0, 0.8333, 0.1606], ["Si", 0.0, 0.3333, 0.1606], ["C", 1.0, 0.5, 0.1739], ["C", 0.1667, 0.8333, 0.1739], ["C", 0.0, 0.0, 0.1739], ["C", 0.1667, 0.3333, 0.1739], ["C", 0.3333, 0.6667, 0.1739], ["C", 0.3333, 0.1667, 0.1739], ["C", 0.5, 0.5, 0.1739], ["C", 0.6667, 0.8333, 0.1739], ["C", 0.5, 1.0, 0.1739], ["C", 0.6667, 0.3333, 0.1739], ["C", 0.8333, 0.6667, 0.1739], ["C", 0.8333, 0.1667, 0.1739], ["Si", 1.0, 0.5, 0.2141], ["Si", 0.1667, 0.8333, 0.2141], ["Si", 0.0, 0.0, 0.2141], ["Si", 0.1667, 0.3333, 0.2141], ["Si", 0.3333, 0.6667, 0.2141], ["Si", 0.3333, 0.1667, 0.2141], ["Si", 0.5, 0.5, 0.2141], ["Si", 0.6667, 0.8333, 0.2141], ["Si", 0.5, 1.0, 0.2141], ["Si", 0.6667, 0.3333, 0.2141], ["Si", 0.8333, 0.6667, 0.2141], ["Si", 0.8333, 0.1667, 0.2141], ["C", 0.1667, 0.6667, 0.2275], ["C", 0.3333, 0.0, 0.2275], ["C", 0.1667, 0.1667, 0.2275], ["C", 0.3333, 0.5, 0.2275], ["C", 0.5, 0.8333, 0.2275], ["C", 0.5, 0.3333, 0.2275], ["C", 0.6667, 0.6667, 0.2275], ["C", 0.8333, 0.0, 0.2275], ["C", 0.6667, 0.1667, 0.2275], ["C", 0.8333, 0.5, 0.2275], ["C", 0.0, 0.8333, 0.2275], ["C", 0.0, 0.3333, 0.2275], ["H", 0.1667, 0.6667, 0.2503], ["H", 0.3333, 0.0, 0.2503], ["H", 0.1667, 0.1667, 0.2503], ["H", 0.3333, 0.5, 0.2503], ["H", 0.5, 0.8333, 0.2503], ["H", 0.5, 0.3333, 0.2503], ["H", 0.6667, 0.6667, 0.2503], ["H", 0.8333, 0.0, 0.2503], ["H", 0.6667, 0.1667, 0.2503], ["H", 0.8333, 0.5, 0.2503], ["H", 0.0, 0.8333, 0.2503], ["H", 0.0, 0.3333, 0.2503], ["B", 0.6723, 0.8891, 0.7634], ["O", 0.1265, 0.3111, 0.9659], ["O", 0.5204, 0.7911, 0.7618], ["B", 0.7131, 0.5383, 0.9143], ["O", 0.8268, 0.0054, 0.6526], ["O", 0.3083, 0.9699, 0.658], ["O", 0.0405, 0.3625, 0.8793], ["B", 0.0705, 0.1599, 0.7427], ["O", 0.0658, 0.8367, 0.7633], ["B", 0.3524, 0.6701, 0.6452], ["O", 0.4346, 0.6701, 0.9184], ["B", 0.7217, 0.8493, 0.8217], ["B", 0.9959, 0.2474, 0.9515], ["O", 0.0807, 0.7334, 0.8398], ["O", 0.8215, 0.4118, 0.673], ["O", 0.7082, 0.0368, 0.7553], ["B", 0.532, 0.4634, 0.8758], ["O", 0.3656, 0.0275, 0.8612], ["O", 0.4798, 0.5583, 0.7451], ["B", 0.4484, 0.253, 0.6923], ["O", 0.8965, 0.8839, 0.7089], ["B", 0.1345, 0.9766, 0.7547], ["B", 0.9595, 0.8951, 0.6831], ["O", 0.316, 0.229, 0.6842], ["O", 0.8545, 0.1559, 0.6145], ["O", 0.1282, 0.189, 0.7162], ["B", 0.3877, 0.1536, 0.7413], ["O", 0.8266, 0.6648, 0.6191], ["B", 0.6078, 0.1659, 0.6299], ["B", 0.2464, 0.6397, 0.7853], ["O", 0.1568, 0.6957, 0.781], ["O", 0.6948, 0.7141, 0.8264], ["O", 0.4109, 0.195, 0.8246], ["O", 0.812, 0.5018, 0.9258], ["O", 0.6223, 0.4515, 0.7526], ["O", 0.9445, 0.8314, 0.8203], ["B", 0.8227, 0.4553, 0.9517], ["B", 0.5344, 0.3592, 0.7735], ["B", 0.8985, 0.068, 0.6278], ["B", 0.7115, 0.0875, 0.7289], ["B", 0.7863, 0.7912, 0.7263], ["O", 0.8085, 0.6669, 0.9684], ["O", 0.0475, 0.5165, 0.696], ["O", 0.4349, 0.4928, 0.8882], ["O", 0.1952, 0.8747, 0.9653], ["B", 0.3243, 0.0662, 0.8367], ["O", 0.5768, 0.8753, 0.6621], ["B", 0.4927, 0.3409, 0.8252], ["B", 0.6047, 0.5552, 0.7397], ["O", 0.1173, 0.6992, 0.7304], ["B", 0.0777, 0.4792, 0.8624], ["O", 0.5392, 0.526, 0.9665], ["O", 0.3264, 0.1355, 0.9657], ["O", 0.0051, 0.2353, 0.752], ["O", 0.7086, 0.6466, 0.7208], ["O", 0.9125, 0.7899, 0.6624], ["B", 0.7983, 0.6983, 0.6459], ["B", 0.5234, 0.5794, 0.6429], ["B", 0.0548, 0.3983, 0.6303], ["O", 0.4219, 0.892, 0.8927], ["O", 0.6766, 0.9989, 0.7057], ["O", 0.7593, 0.233, 0.7244], ["O", 0.4159, 0.5953, 0.6558], ["B", 0.1761, 0.1425, 0.6937], ["O", 0.3435, 0.6792, 0.6163], ["B", 0.3373, 0.8694, 0.6699], ["O", 0.5061, 0.4199, 0.8484], ["B", 0.6736, 0.6542, 0.9554], ["O", 0.1798, 0.8552, 0.6165], ["O", 0.3117, 0.1161, 0.6186], ["O", 0.667, 0.789, 0.9649], ["B", 0.4356, 0.6473, 0.7566], ["O", 0.4725, 0.2096, 0.718], ["B", 0.9574, 0.4285, 0.6754], ["O", 0.0172, 0.3678, 0.6579], ["O", 0.798, 0.9772, 0.8372], ["B", 0.4061, 0.9285, 0.9194], ["B", 0.688, 0.9077, 0.6446], ["B", 0.3677, 0.5339, 0.9069], ["O", 0.5703, 0.3345, 0.6761], ["O", 0.9571, 0.4938, 0.9646], ["O", 0.6968, 0.3526, 0.9656], ["O", 0.7646, 0.8453, 0.7509], ["O", 0.5296, 0.0339, 0.6162], ["O", 0.2175, 0.5907, 0.8609], ["B", 0.9158, 0.2278, 0.7737], ["B", 0.0764, 0.8492, 0.8278], ["O", 0.0773, 0.0628, 0.7607], ["B", 0.9902, 0.9389, 0.9401], ["O", 0.8637, 0.1777, 0.9656], ["O", 0.2874, 0.7305, 0.6608], ["O", 0.3354, 0.6483, 0.9646], ["O", 0.2839, 0.6291, 0.8125], ["B", 0.8197, 0.7054, 0.827], ["O", 0.824, 0.5847, 0.8347], ["O", 0.4975, 0.5009, 0.6183], ["O", 0.195, 0.9797, 0.8235], ["O", 0.9947, 0.9951, 0.9651], ["O", 0.656, 0.2972, 0.6164], ["O", 0.9106, 0.1677, 0.8001], ["O", 0.9645, 0.4808, 0.8486], ["O", 0.0088, 0.4817, 0.6162], ["O", 0.346, 0.0117, 0.9261], ["O", 0.9905, 0.2496, 0.9229], ["B", 0.6805, 0.3086, 0.6699], ["O", 0.7077, 0.9131, 0.7961], ["O", 0.6815, 0.6355, 0.926], ["O", 0.8981, 0.4842, 0.7364], ["O", 0.383, 0.8283, 0.844], ["O", 0.0892, 0.0201, 0.6782], ["O", 0.4302, 0.2199, 0.7672], ["O", 0.2281, 0.4398, 0.9146], ["O", 0.6402, 0.1729, 0.6579], ["B", 0.0194, 0.5653, 0.7205], ["B", 0.834, 0.3422, 0.7436], ["B", 0.2874, 0.0064, 0.952], ["B", 0.9564, 0.5985, 0.8408], ["B", 0.5653, 0.9366, 0.6873], ["B", 0.0925, 0.3523, 0.905], ["O", 0.5568, 0.4118, 0.8004], ["O", 0.6638, 0.8454, 0.6176], ["B", 0.8156, 0.0422, 0.8106], ["B", 0.2905, 0.6846, 0.839], ["O", 0.1429, 0.3531, 0.6174], ["O", 0.4465, 0.8737, 0.9421], ["B", 0.1142, 0.7415, 0.7578], ["O", 0.6508, 0.4727, 0.889], ["O", 0.9867, 0.0239, 0.6162], ["O", 0.6587, 0.6475, 0.6553], ["O", 0.2918, 0.5865, 0.7637], ["O", 0.0025, 0.9024, 0.9163], ["B", 0.4104, 0.7291, 0.9414], ["O", 0.8532, 0.3118, 0.7712], ["B", 0.3873, 0.9148, 0.8661], ["O", 0.2598, 0.0267, 0.7391], ["O", 0.4333, 0.9214, 0.6926], ["B", 0.2645, 0.9809, 0.6313]]}, "definitions": "The barrier for holes is the channel's valence edge less the insulator's, and that for electrons is the insulator's conduction edge less the channel's. By our own rule, the glass's valence edge passes over one filled level for every 20 anions, which in oxides usually puts it 0.2 to 0.7 eV under the highest, and with nitrogen can put it further. Its conduction edge passes over up to as many empty levels that are spread over fewer than ten atoms.", "run_times": ["r²SCAN and HSE06 on the channel's crystal (8 atoms): 8 s on 16 vCPUs (Intel Xeon).", "melt, quench and vibrations of the glass with PET-MAD, 6 runs (130 atoms): 1,594 to 1,760 s each on 4 vCPUs (Intel Xeon).", "r²SCAN relaxation of the glass in the DFT code, 6 runs (130 atoms): 505 to 1,236 s each on 16 vCPUs (AMD EPYC, Intel Xeon).", "levels of the glass in the DFT code, once with HSE06 and twice with dielectric-dependent PBE0, 6 runs (130 atoms): 222 to 370 s each on 16 vCPUs (AMD EPYC, Intel Xeon).", "melt and quench of the insulator on the channel with PET-MAD, 10 runs (305 atoms): 872 to 2,175 s each on 16 vCPUs (AMD EPYC, Intel Xeon).", "r²SCAN relaxation of the stack in the DFT code, 10 runs (401 atoms): 221 to 956 s each on 16 vCPUs (AMD EPYC, Intel Xeon)."]}